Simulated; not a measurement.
{"formula": "Nd2CuO4", "space_group": "I4/mmm", "property": "band gap and magnetic moments under pressure", "method": {"name": "r²SCAN, from cells of slightly less and more volume with the shape and atoms relaxed, at 0 K", "program": "our DFT code", "known_error": "In our tests of r²SCAN on nine mostly stiff crystals without moments, the gap's dE/d ln V was on average 1.0 eV from the measured one and its dE/dP 7 meV per GPa, though a soft crystal's error per GPa can be many times that, and those tests say nothing of a magnet's slopes; none of those tests used our PAW files with 4f in the core."}, "notes": ["With 4f held in the core, the band edges are those of the other electrons, and the real crystal may have a 4f level between them.", "The remaining notes are on the crystal's structure and ground state.", "Nd is calculated as trivalent, with its 4f electrons held in the core, so their moment and levels are left out. Its PAW file is pslibrary's, regenerated with an added f projector that was set by agreement with VASP.", "r²SCAN can choose the wrong magnetic order, or give one to a crystal that really has none."], "caution": "Some of these results are doubtful; see the notes after them.", "structure": {"cell": {"a": 3.949, "c": 12.267}, "sites": [["Nd", "4e", 0, 0, 0.351], ["Cu", "2a", 0, 0, 0], ["O", "4c", 0, 0.5, 0], ["O", "4d", 0, 0.5, 0.25]], "relaxed_in": "r²SCAN", "starting_structure": "a measured one from the Crystallography Open Database"}, "values": {"gap_slope_with_pressure_meV_per_GPa": 3.1, "gap_slope_with_log_volume_eV": -0.46, "least_direct_gap_slope_with_log_volume_eV": -0.24, "log_moment_slope_with_log_volume": 0.12, "hydrostatic_bulk_modulus_GPa": 147}, "ground_state": {"method": "r²SCAN", "program": "our DFT code", "energy_above_hull_meV_per_atom": 0, "band_gap_eV": 0.26, "magnetic_order_without_4f_moments": "antiferromagnetic"}, "notes_on_the_results": {"notes": ["With 1% less and more volume (steps of 0.01 in ln V), and the shape and atoms relaxed, in the same magnetic order, the pressure changes by +1.51 and −1.44 GPa, which is a bulk modulus of 147 GPa. Each 1% of volume changes a by 0.27% and c by 0.45%.", "The r²SCAN gap changes by +4 meV when squeezed and by −5 meV when stretched, so dE/d ln V is −0.46 eV and dE/dP is 3.1 meV per GPa.", "The least direct gap changes by +2 meV when squeezed and by −3 meV when stretched, so its dE/d ln V is −0.24 eV and its dE/dP is 1.6 meV per GPa.", "The integral of the spin density's size, which is 0.10 μB per atom, changes by −0.13% when squeezed and by +0.12% when stretched, so d ln m/d ln V is 0.12.", "A slope of under 1 eV in the volume is within the method's error, so even its sign is unsure.", "The remaining notes are on the crystal's structure and ground state.", "Learned potentials relaxed some other structures of this formula and put them higher, and DFT didn't calculate them, so one may still be lower.", "Without a U, the gap in r²SCAN of a compound with moments on an open d shell can be several times too narrow."]}, "run_times": {"this_property": ["Our DFT code, r²SCAN relaxation in a fixed cell, 6 runs (14 atoms, 200 k-points, spin-polarised): from 13 s (1 step) to 20 s (3 steps) on 16 vCPUs (AMD EPYC), summing to 97 s.", "Our DFT code, r²SCAN single point with band energies, 3 runs (14 atoms, 200 k-points, bands at 129 k-points, spin-polarised): 14 to 21 s each on 16 vCPUs (AMD EPYC), summing to 54 s.", "Together these used 40 vCPU-minutes."]}}